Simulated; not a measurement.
{"formula": "Rb3PuNb2O8", "space_group": "P-3m1", "property": "relaxed structure and formation energy", "method": {"name": "r²SCAN", "program": "dft", "known_error": "On compounds of Pa to Cm in our tests, with or without rVV10, it missed over 50 measured formation enthalpies by 0.07 to 0.08 eV per atom and 147 volumes by 2.2% on average."}, "notes": ["A learned potential took the relaxation's first steps, and DFT finished it. No distortion of lower symmetry was looked for, except any that an order of spins or orbitals brings, so the crystal may be unstable against one.", "The values with spin–orbit coupling rest on a further run, with no atom moved and the spins started along c. All the others leave it out. With Pa to Cm we haven't tested the coupling's effect on the formation energy against measurement, and it can differ much between functionals and between programs.", "The hull is built from a list of measured and predicted phases of these elements, in the same method. Most of those were relaxed by a learned potential and then loosely by DFT, which in a few left the potential's cell as it was.", "In our tests the cohesive energies of 22 transition metals missed by 0.4 eV per atom on average, and a compound carries its elements' errors in proportion.", "In our tests the cohesive energies of Th to Cm missed by up to 1 eV per atom.", "The density takes Pu's mass number as 244.", "A label such as Rb1 counts that element's sites, in the structure's order.", "The formation energy is relative to bcc Rb, distorted δ-Pu (not its usual form, antiferromagnetic in r²SCAN, unlike the real metal), bcc Nb and O₂ molecules.", "Our list of phases has no other structure of this formula, so none was compared.", "A partly filled 5f shell has several states in r²SCAN, and a calculation can end in one that is up to 0.1 eV per atom above the lowest, with another gap and another ranking of the magnetic orders.", "The moments on plutonium are the spins alone, without the orbital moment, which opposes the spin and is usually as large or larger. The real moments on plutonium, and their order, may be quite different, or they may vanish. With five 5f electrons plutonium's real moment is about 1 μB at most, and with six it is zero, so a larger spin here doesn't mean a larger real moment.", "Plutonium has no stable isotope, so this crystal is radioactive.", "Its two gaps alone don't show whether spin–orbit coupling has inverted the bands.", "With spin–orbit coupling a gap in r²SCAN is usually too narrow, unless the bands are inverted, so it needn't be nearer the real one than the gap without.", "r²SCAN can choose the wrong magnetic order, or give one to a crystal that really has none."], "caution": "Some of these results are doubtful; see the notes after them.", "values": {"formation_energy_eV_per_atom": -2.745, "energy_above_hull_meV_per_atom": 9, "cohesive_energy_eV_per_atom": 5.68, "band_gap_eV": 0.83, "gap_is_direct": false, "least_direct_gap_eV": 0.84, "density_g_per_cm3": 5.03, "volume_Å3_per_atom": 19.19, "magnetic_order": "ferromagnetic", "kind_of_order_is_decided_in_this_method": false, "net_moment_μB_per_formula_unit": 5.0, "formation_energy_with_spin_orbit_eV_per_atom": -2.733, "band_gap_with_spin_orbit_eV": 0.33, "dimensions_of_bonding": 3, "is_polar": false, "nearest_neighbours_Å": {"Nb–O": 1.79, "Pu–O": 2.35, "Rb–O": 2.65}, "neighbours": {"Rb1": "12 O (6 at 3.14 and 6 at 3.60 Å)", "Rb2": "10 O (1 at 2.65, 6 at 3.12 and 3 at 3.36 Å)", "Pu": "6 O at 2.35 Å [PuO₆ octahedron, angles 86 to 94°]", "Nb": "4 O (1 at 1.79 and 3 at 1.88 Å) [NbO₄ tetrahedron]", "O1": "1 Nb at 1.79 Å and 4 Rb (1 at 2.65 and 3 at 3.60 Å)", "O2": "1 Nb at 1.88 Å, 1 Pu at 2.35 Å and 4 Rb (2 at 3.12, 1 at 3.14 and 1 at 3.36 Å)"}, "shortest_distances_of_other_pairs_Å": {"Rb–Nb": 3.55, "Rb–Pu": 3.87}, "lowest_mixture_of_other_formulas": [{"formula": "RbNbO3", "space_group": "P-1", "share_of_atoms": 0.375, "formation_energy_eV_per_atom": -2.728, "structure_is_from": "the Materials Project"}, {"formula": "Rb3NbO4", "space_group": "Pnma", "share_of_atoms": 0.329, "formation_energy_eV_per_atom": -2.359, "structure_is_from": "Alexandria"}, {"formula": "Pu5O9", "space_group": "P-1", "share_of_atoms": 0.2, "formation_energy_eV_per_atom": -3.558, "structure_is_by_analogy": true}, {"formula": "Rb3Nb5O10", "space_group": "Amm2", "share_of_atoms": 0.096, "formation_energy_eV_per_atom": -2.537, "structure_is_from": "our own calculations"}], "energy_above_that_mixture_meV_per_atom": 9}, "structure": {"cell": {"a": 6.231, "c": 7.99}, "sites": [["Rb", "1a", 0, 0, 0], ["Rb", "2d", "1/3", "2/3", 0.3228], ["Pu", "1b", 0, 0, 0.5], ["Nb", "2d", "1/3", "2/3", 0.7673], ["O", "2d", "1/3", "2/3", 0.9911], ["O", "6i", 0.1713, 0.8287, 0.6819]], "relaxed_in": "r²SCAN", "before_relaxation": {"source": "a calculated one from the Alexandria database", "space_group": "P-3m1", "cell": {"a": 6.34, "c": 8.107}, "sites": [["Rb", "1a", 0, 0, 0], ["Rb", "2d", "1/3", "2/3", 0.3103], ["Pu", "1b", 0, 0, 0.5], ["Nb", "2d", "1/3", "2/3", 0.7554], ["O", "2d", "1/3", "2/3", 0.9799], ["O", "6i", 0.1707, 0.8293, 0.6729]]}}, "notes_on_the_results": {"notes": ["The lowest orders that were compared lie within 1 meV per magnetic atom of each other, so in this method the crystal would order only below about 10 K, if at all, unless other pairs of spins couple more strongly.", "Through its 6 O, Pu shares corners with 6 Nb. Through its 4 O, Nb shares corners with 3 Pu. That count leaves out Rb.", "The magnetic order is undecided, since the lowest states are too close to rank with confidence.", "The band gap is indirect, from H to Γ. Both edges of the gap belong to the majority spin. The least direct gap within one spin lies at Γ. r²SCAN puts the filled 5f levels of plutonium too high and the empty ones too low, so the real gap may be much wider than r²SCAN's, as it was by 1.5 to 2 eV in our tests of three dioxides.", "A run with spin–orbit coupling can settle in several states, so it was started both afresh and from the saved density of a run without the coupling. The start from the density gives the values with the coupling, since it ended 153 meV per Pu atom below the fresh start, which had a gap of 0.20 eV. These starts can't rule out a still lower state. Each run that read the density was on the DFT code, and its time includes a repeat of the run that saved it."]}, "run_times": {"relaxation_and_ground_state": ["The learned potential PET-OMat, first guess at the structure, which DFT may not use (14 atoms): 7 s on 4 vCPUs (Intel Xeon).", "r²SCAN single point, 4 runs (14 atoms, spin-polarised): from 25 s (36 k-points) to 74 s (144 k-points) on 4 vCPUs (Intel Xeon), summing to 3.0 min.", "r²SCAN single point, 4 runs (28 atoms, spin-polarised): from 16 s (50 k-points, light settings) to 54 s (72 k-points, light settings) on 16 vCPUs (Intel Xeon), summing to 2.1 min.", "r²SCAN relaxation (14 atoms, 100 k-points, spin-polarised, 6 steps): 26 s on 16 vCPUs (AMD EPYC).", "r²SCAN single point with band energies, 2 runs (14 atoms, 144 k-points, spin-polarised): 10 s (bands at 17 k-points) and 24 s (bands at 85 k-points) on 16 vCPUs.", "r²SCAN single point with band energies (14 atoms, 4×4×4 k-mesh, bands at 15 k-points, spin-polarised): 55 s on 4 vCPUs (Intel Xeon).", "r²SCAN+SOC single point with band energies, 2 runs (14 atoms, 4×4×4 k-mesh): 1.8 min (bands at 15 k-points) and 3.9 min (with a search for the band edges over many further k-points) on 16 vCPUs (Intel Xeon).", "r²SCAN+SOC single point with band energies, 2 runs (14 atoms, 4×4×4 k-mesh): 8.2 min (bands at 15 k-points) and 8.7 min (with a search for the band edges over many further k-points) on 4 vCPUs (Intel Xeon).", "Together these used 3.8 vCPU-hours."]}}